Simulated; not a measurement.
{"formula": "CdCr2Se4", "space_group": "Fd-3m", "property": "infrared spectrum", "method": {"name": "r²SCAN, from the harmonic vibrations at Γ and the Born charges, with those charges from Berry phases, and with the electronic permittivity in HSE06", "program": "dft", "known_error": "In our tests of r²SCAN on 200 measured infrared and Raman lines of 41 crystals, half of the frequencies were within 1.6% and nine in ten within 7%, soft ones worst, but no intensity was compared with a measurement; none of those tests was on a magnet."}, "notes": ["By symmetry, the optical modes are A1g + Eg + 3T2g, seen in Raman spectra alone; 4T1u, seen in infrared spectra alone; and 2A2u + 2Eu + T1g + 2T2u, seen in neither.", "Only a few kinds of bond are examined in naming a mode's motion, so it may also stretch others.", "The lines are at their harmonic, transverse frequencies. Stability away from Γ wasn't calculated. Intensities are areas, averaged over directions and for a mole of the formula as it's written. A relative one has the largest as 100, and is null where symmetry forbids the line. Only the main shares of the kinetic energy are given.", "The remaining notes are on the crystal's structure and ground state.", "r²SCAN can choose the wrong magnetic order, or give one to a crystal that really has none."], "caution": "The crystal's structure or ground state is in some doubt; see the notes after the results.", "structure": {"origin_choice": 2, "cell": {"a": 10.81}, "sites": [["Cd", "8a", 0.125, 0.125, 0.125], ["Cr", "16d", 0.5, 0.5, 0.5], ["Se", "32e", 0.2646, 0.2646, 0.2646]], "relaxed_in": "r²SCAN", "starting_structure": "a measured one from the Crystallography Open Database"}, "values": {"infrared_active_lines": 4, "strongest_line_cm-1": 256, "its_intensity_km_per_mol": 918, "total_intensity_km_per_mol": 1119, "highest_polar_longitudinal_frequency_cm-1": 287, "lines": [{"frequency_cm-1": 80, "symmetry": "T1u", "relative_intensity": 5, "raman_active": false, "kinetic_energy": "Cd 50%, Se 39%"}, {"frequency_cm-1": 83, "symmetry": "T2g", "relative_intensity": null, "raman_active": true, "kinetic_energy": "Cd 78%, Se 22%"}, {"frequency_cm-1": 90, "symmetry": "T2u", "relative_intensity": null, "raman_active": false, "kinetic_energy": "Se 74%, Cr 26%"}, {"frequency_cm-1": 137, "symmetry": "T1g", "relative_intensity": null, "raman_active": false, "kinetic_energy": "Se 100%"}, {"frequency_cm-1": 146, "symmetry": "Eu", "relative_intensity": null, "raman_active": false, "kinetic_energy": "Se 79%, Cr 21%"}, {"frequency_cm-1": 148, "symmetry": "Eg", "relative_intensity": null, "raman_active": true, "kinetic_energy": "Se 100%"}, {"frequency_cm-1": 164, "symmetry": "T2g", "relative_intensity": null, "raman_active": true, "kinetic_energy": "Se 95%"}, {"frequency_cm-1": 185, "symmetry": "T1u", "relative_intensity": 9, "raman_active": false, "kinetic_energy": "Se 55%, Cd 29%, Cr 16%", "motion": "stretches Cd–Se"}, {"frequency_cm-1": 212, "symmetry": "T2g", "relative_intensity": null, "raman_active": true, "kinetic_energy": "Se 83%, Cd 17%", "motion": "stretches Cd–Se"}, {"frequency_cm-1": 214, "symmetry": "A2u", "relative_intensity": null, "raman_active": false, "kinetic_energy": "Se 92%", "motion": "stretches Cd–Se"}, {"frequency_cm-1": 227, "symmetry": "Eu", "relative_intensity": null, "raman_active": false, "kinetic_energy": "Cr 79%, Se 21%", "motion": "stretches Cr–Se"}, {"frequency_cm-1": 231, "symmetry": "A1g", "relative_intensity": null, "raman_active": true, "kinetic_energy": "Se 100%", "motion": "stretches Cd–Se"}, {"frequency_cm-1": 236, "symmetry": "T2u", "relative_intensity": null, "raman_active": false, "kinetic_energy": "Cr 74%, Se 26%", "motion": "stretches Cr–Se"}, {"frequency_cm-1": 256, "symmetry": "T1u", "relative_intensity": 100, "raman_active": false, "kinetic_energy": "Cr 77%, Se 23%", "motion": "stretches Cr–Se"}, {"frequency_cm-1": 282, "symmetry": "T1u", "relative_intensity": 8, "raman_active": false, "kinetic_energy": "Cr 76%, Se 24%", "motion": "stretches Cr–Se"}, {"frequency_cm-1": 289, "symmetry": "A2u", "relative_intensity": null, "raman_active": false, "kinetic_energy": "Cr 92%", "motion": "stretches Cr–Se"}]}, "measured": ["The measured highest infrared-active phonon that isn't an LO mode is 288 cm⁻¹, by infrared spectroscopy (quoted by Kushwaha and Kushwaha, Indian Journal of Physics, 2007).", "A measured frequency includes anharmonicity, which a harmonic one leaves out, and a mode that the measurement doesn't see can lie higher."], "ground_state": {"method": "r²SCAN", "program": "dft", "energy_above_hull_meV_per_atom": 0, "magnetic_order": "ferromagnetic"}, "notes_on_the_results": {"notes": ["The DFT code puts the error of ε∞ from its k-points at 0.13, or 1.5% of its mean, which is within the 5% that we allow. In our tests HSE06's electronic permittivity was 5% below the measured one in MnO, and 7 to 25% below PBEsol+U's in four oxides.", "The Born charges, as means over directions and each element's atoms, are 2.33 for Cd, 2.02 for Cr and −1.59 for Se. A line's dipole needn't follow from the mean Born charges, since their principal values run from 1.22 to 3.62 for Cr. A flat surface's strongest phonon polariton, at which the permittivity is −1, lies at 273 cm⁻¹.", "The remaining notes are on the crystal's structure and ground state.", "Without a U, the gap in r²SCAN of a compound with moments on an open d shell can be several times too narrow."]}, "run_times": {"this_property": ["r²SCAN finite-difference Γ-point phonons with their ground state (14 atoms, 4×4×4 k-mesh, spin-polarised): 60 s on 16 vCPUs (AMD EPYC).", "r²SCAN single point with Berry-phase polarisation (14 atoms, 5×5×5 k-mesh, spin-polarised): 21 s on 4 vCPUs (AMD EPYC).", "r²SCAN single point with Berry-phase polarisation, 4 runs (14 atoms, 5×5×5 k-mesh, spin-polarised): 20 to 33 s each on 16 vCPUs (AMD EPYC), summing to 1.8 min.", "HSE06 single point (14 atoms, 3×3×3 k-mesh, spin-polarised): 26 s on 16 vCPUs (AMD EPYC).", "HSE06 DFPT permittivity and Born charges with their ground state (14 atoms, 3×3×3 k-mesh, 6×6×6 k-mesh for the field's response in a reduced basis, 2×2×2 k-mesh for the exact exchange in that response, spin-polarised): 19 min on 32 vCPUs (AMD EPYC).", "Together these used 11 vCPU-hours."]}}